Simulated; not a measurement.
{"formula": "Zn3SbBr3", "space_group": "Pm", "property": "spin–orbit splittings at the band edges", "method": {"name": "r²SCAN with spin–orbit coupling", "program": "dft", "known_error": "In our tests on 11 semiconductors with no atom heavier than tellurium, r²SCAN's split-off energies were typically 5% under the measured ones (in Carrier and Wei, arXiv:cond-mat/0403409), while its gaps are usually too narrow, and its spin splittings have had only one test against measurement (Sakano et al., arXiv:1205.3005)."}, "notes": ["The bands, and so the gap, were made self-consistent with spin–orbit coupling, with no atom moved."], "caution": "The crystal's structure or ground state is in some doubt; see the notes after the results.", "values": {"r²SCAN_gap_without_the_coupling_eV": 1.1, "r²SCAN_gap_with_the_coupling_eV": 1.09, "valence_top_at": "Γ", "conduction_bottom_at": "Γ", "valence_spin_splitting_meV": 0, "valence_spin_splitting_coefficient_α_eV_Å": 0.36, "conduction_spin_splitting_meV": 0, "conduction_spin_splitting_coefficient_α_eV_Å": 0.24}, "structure": {"cell": {"a": 6.877, "b": 4.302, "c": 7.041, "beta": 93.56}, "sites": [["Zn", "1a", 0, 0, 0], ["Zn", "1a", 0.4633, 0, 0.7445], ["Zn", "1b", 0.5281, 0.5, 0.2088], ["Sb", "1a", 0.643, 0, 0.068], ["Br", "1a", 0.1124, 0, 0.679], ["Br", "1b", 0.1513, 0.5, 0.163], ["Br", "1b", 0.5715, 0.5, 0.5669]], "relaxed_in": "r²SCAN+rVV10", "starting_structure": "a calculated one, made by putting other elements into a structure from the Materials Project or the Crystallography Open Database and relaxing it with the learned potential PET-OMat"}, "ground_state": {"method": "r²SCAN+rVV10", "program": "dft", "energy_above_hull_meV_per_atom": 47, "magnetic_order": "none"}, "notes_on_the_results": {"notes": ["Without the coupling, neither edge is a threefold level that lies clear of the other bands, so no split-off energy is given.", "Spins at the valence edge: the band's two branches lie within 1 meV of each other. Near Γ they part by 2αk, with a linear coefficient α of 0.36 eV Å along [0 1 0] and next to nothing across it. The spins keep mostly to one axis, along [2 0 1]. Their component along it makes up 99% of their squared length, with each direction of k weighted by its splitting squared. Rashba's pattern makes up 51% of the spins' squared length, with the same weights.", "Spins at the conduction edge: the band's two branches lie within 1 meV of each other. Near Γ they part by 2αk, with a linear coefficient α of 0.24 eV Å along [0 1 0], 0.08 along [1 0 1], and next to nothing at right angles to both. The spins keep mostly to one axis, along [2 0 1]. Their component along it makes up 90% of their squared length, with each direction of k weighted by its splitting squared. Rashba's pattern makes up 78% of the spins' squared length, with the same weights.", "The remaining notes are on the crystal's structure and ground state.", "At its size, the gap in r²SCAN+rVV10 is typically 20 to 40% too narrow, by our tests, and can be under half the real one."]}, "run_times": {"this_property": ["r²SCAN single point, 2 runs (7 atoms): 9 s (48 k-points) and 21 s (192 k-points) on 4 vCPUs (Intel Xeon).", "r²SCAN single point with band energies, 2 runs (7 atoms, 48 k-points): 11 s (bands at 5 k-points) and 17 s (bands at 100 k-points) on 4 vCPUs (Intel Xeon).", "r²SCAN+SOC single point with band energies (7 atoms, 48 k-points, with a search for the band edges over many further k-points): 17 s on 16 vCPUs (Intel Xeon).", "Together these used 8.4 vCPU-minutes."]}}